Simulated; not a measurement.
{"formula": "Pd5Au2Zn2", "space_group": "C2/m", "property": "Bader charges", "method": {"name": "r²SCAN, with Bader's analysis of the density", "program": "our DFT code", "known_error": "In our tests on over 100 crystals, our DFT code's and VASP's mean charges of an element differed by 0.01 e in the median, and by about 0.3 e at most, in perchlorates, where our DFT code's match a calculation with all the electrons."}, "notes": ["A Bader charge is not an oxidation state: in a salt it's usually smaller, and in an alloy it also counts how the atoms share the space.", "Our own script averages the atoms' charges, and gives any maximum of the density on a bond between two like atoms of a non-metal or metalloid to those atoms.", "Electrons between the atoms, as in an electride, count as an atom's unless the density has a maximum there.", "The values leave out spin–orbit coupling."], "structure": {"cell": {"a": 11.968, "b": 4.015, "c": 6.008, "beta": 109.22}, "sites": [["Pd", "2a", 0, 0, 0], ["Pd", "4i", 0.1169, 0, 0.6853], ["Pd", "4i", 0.4443, 0, 0.6651], ["Au", "4i", 0.2226, 0, 0.3148], ["Zn", "4i", 0.3479, 0, 0.006]], "relaxed_in": "r²SCAN", "starting_structure": "a calculated one from the Alexandria database"}, "values": {"mean_charges_e": {"Pd": -0.13, "Au": -0.29, "Zn": 0.61}, "mean_basin_volumes_Å3": {"Pd": 15.6, "Au": 18.0, "Zn": 11.0}}, "ground_state": {"method": "r²SCAN", "program": "our DFT code", "energy_above_hull_meV_per_atom": 50, "magnetic_order": "none"}, "run_times": {"this_property": ["Our DFT code, r²SCAN single point with Bader charges (9 atoms, 672 k-points): 18 s on 16 vCPUs (AMD EPYC)."]}}